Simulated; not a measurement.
{"formula": "NiTh6Cl15", "space_group": "Im-3m", "property": "band gap", "method": {"name": "HSE06, without phonons or spin–orbit coupling", "program": "dft", "known_error": "In our tests on 44 magnetic insulators of 3d metals, HSE06 missed the measured gap, mostly an edge of absorption, by 0.7 eV on average, and was usually too wide."}, "notes": ["The least direct gap is taken within one spin.", "HSE06's band edges were sought on its k-mesh, at points where the ground state's bands lie at or near their edges, and where its own levels pointed to a narrower gap. So a place that symmetry doesn't fix is usually taken from those bands, and is only rough.", "HSE06 can hold up moments and open a false gap in a compound that is really a metal, as many with one d electron or a mixed valence are.", "HSE06 with spin–orbit coupling isn't set up here for magnets.", "Spin–orbit coupling, which is left out, may change this gap.", "Coordinates of k are in the reciprocal axes of the conventional cell.", "The remaining notes are on the crystal's structure and ground state.", "Without a U, r²SCAN+rVV10 can turn an insulating oxide or halide with moments into a metal.", "r²SCAN+rVV10 can give a metal moments that are too large, or that the real one lacks, and can choose the wrong order."], "caution": "The crystal's structure or ground state is in some doubt; see the notes after the results.", "structure": {"cell": {"a": 11.121}, "sites": [["Ni", "2a", 0, 0, 0], ["Th", "12e", 0.2475, 0, 0], ["Cl", "6b", 0, 0.5, 0.5], ["Cl", "24h", 0, 0.251, 0.251]], "relaxed_in": "r²SCAN+rVV10", "starting_structure": "a calculated one from the Alexandria database"}, "values": {"band_gap_eV": 0.34, "gap_type": "indirect", "valence_top_at": "P", "conduction_bottom_at": "Γ", "least_direct_gap_eV": 0.54, "least_direct_gap_at": "near k = (0.5, 0, 0)", "band_gap_with_spin_orbit_eV": null, "sizes_of_the_largest_moments_within_atomic_spheres_μB": {"Ni": 0.46}}, "ground_state": {"method": "r²SCAN+rVV10", "program": "dft", "energy_above_hull_meV_per_atom": 44, "band_gap_eV": 0.0, "band_gap_with_spin_orbit_eV": 0.0, "magnetic_order": "ferromagnetic", "kind_of_order_is_decided_in_this_method": false}, "notes_on_the_results": {"notes": ["Both edges belong to the majority spin.", "The remaining notes are on the crystal's structure and ground state.", "The magnetic order is undecided, since the lowest states are too close to rank with confidence.", "A distortion to a lower symmetry strains the crystal by up to 0.5% and shifts atoms by up to 0.06 Å, which is averaged out in the structure that is given.", "The ground state's Fermi level lies about 0.3 eV above a gap of about 0.4 eV, with 1 electron between them for every 22 atoms."]}, "run_times": {"this_property": ["HSE06 single point with band energies, 3 runs (22 atoms, 3×3×3 k-mesh, bands at 6 k-points, spin-polarised): 99 s to 2.3 min each on 32 vCPUs (Intel Xeon), summing to 5.8 min.", "PBEsol+U single point, 4 runs (22 atoms, 4 k-points, spin-polarised): 17 to 25 s each on 4 vCPUs (Intel Xeon), summing to 90 s.", "PBEsol+U search for the lowest filling of the orbitals (22 atoms, 4 k-points, spin-polarised, light settings): 2.4 min on 4 vCPUs (Intel Xeon).", "Together these used 3.3 vCPU-hours."]}}